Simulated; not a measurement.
{"formula": "Sc2S3", "space_group": "P-1", "property": "point defect", "of": {"defect": "N on S's site", "site": ["S", "2i", 0.343, 0.6171, 0.1213]}, "method": {"name": "r²SCAN supercell at one k-point, searched from several starting structures in PBEsol, corrected for its size, and set against HSE06's band edges", "program": "VASP 6.6.1, with our DFT code for the band edges and the permittivity, and pydefect 0.10.1 for the correction", "known_error": "Twenty-four acceptors' levels were 0.26 eV from measured ones on average, and mostly too deep; formation energies were 0.5 eV off for Schottky and Frenkel pairs, nearly all in halides, and a like calculation of neutral oxygen vacancies was 0.8 eV off."}, "notes": ["N₂ is taken as no richer than at 1000 K and 1 bar, and all else is at 0 K.", "Only the nearest neighbours are listed, so longer bonds may be left out.", "The remaining notes are on the crystal's structure and ground state.", "The gap in r²SCAN is typically 20 to 30% too narrow, by our tests."], "caution": "The crystal's structure or ground state is in some doubt; see the notes after the results.", "values": {"host_band_gap_eV": 2.23, "stable_charges": [1, -1], "transition_levels": [{"charges": "+1/-1", "above_valence_band_eV": 0.21, "below_conduction_band_eV": 2.02}], "formation_energy_with_fermi_level_at_valence_band_top_eV": {"+1": 2.01, "-1": 2.44}, "formation_energy_with_fermi_level_in_mid_gap_eV": 1.32, "growth_for_these_energies": {"favours_the_defect": "most", "chemical_potentials_from_elements_at_0_K_eV": {"N": -1.03, "S": -1.42}, "in_equilibrium_with": ["N₂ gas at 1000 K and 1 bar", "solid ScN from the Materials Project"]}}, "structure": {"cell": {"a": 6.41, "b": 6.409, "c": 12.266, "alpha": 79.98, "beta": 85.02, "gamma": 60.04}, "sites": [["Sc", "1a", 0, 0, 0], ["Sc", "1g", 0, 0.5, 0.5], ["Sc", "2i", 0.3324, 0.3327, 0], ["Sc", "2i", 0.3329, 0.8409, 0.4778], ["Sc", "2i", 0.3349, 0.7474, 0.7531], ["S", "2i", 0.0086, 0.7069, 0.8806], ["S", "2i", 0.0258, 0.1134, 0.6186], ["S", "2i", 0.3214, 0.4858, 0.6185], ["S", "2i", 0.3335, 0.0309, 0.8806], ["S", "2i", 0.343, 0.6171, 0.1213], ["S", "2i", 0.3467, 0.218, 0.3815]], "relaxed_in": "r²SCAN", "starting_structure": "a guess, made by putting other elements into another crystal's structure, and relaxing or resizing it with learned potentials"}, "ground_state": {"method": "r²SCAN", "program": "our DFT code", "energy_above_hull_meV_per_atom": 12, "magnetic_order": "none"}, "notes_on_the_results": {"notes": ["Charges from +1 to −1 were calculated, in a supercell of 60 atoms whose images lie 11.1 Å apart. There, at one mean-value k-point, away from Γ, VASP relaxed twelve defect structures with PBEsol, and then, with r²SCAN, the best at each charge that the defect held. A relaxation stops, often at its first step in the second functional, once it is predicted to gain under 4 meV more in the first or 8 meV in the second, and that gain is counted. One that runs out of steps may have up to 50 meV left. The size correction (after Kumagai and Oba) uses a static permittivity of 19 to 20 by axis. Of three sites it is on the one that is lowest at a charge of −1, by 0.05 and 0.12 eV in PBEsol. Its other charges were started only there, and on another site its levels may differ. Of the six sites that S has, only three were calculated.", "Aligned by the mean electrostatic potential, HSE06's valence-band top lies 0.30 eV below r²SCAN's, and its conduction-band bottom 0.32 eV above r²SCAN's, whose gap is 1.61 eV with the supercell's settings. Unless it is said below, a deep level stays put while those edges move, so its depth changes by that edge's shift.", "The level (+1/−1) takes more than one electron at once (negative U), and there the charge 0 lies 0.19 eV higher by a hydrogen-like estimate.", "At a charge of −1, it has 4 Sc at 2.10 to 2.16 Å, where S had 4 Sc at 2.56 to 2.64 Å, and lies 0.5 Å off the site, and one Sc atom has moved 0.7 Å towards the defect's site. At a charge of +1, it has 1 S at 1.80 Å and 3 Sc at 2.10 to 2.52 Å, where S had 4 Sc at 2.56 to 2.64 Å (of which 1 Sc is now 3.34 Å away), and lies 1.3 Å off the site.", "The remaining notes are on the crystal's structure and ground state.", "The crystal lies 12 meV per atom above another structure of this formula, one from the Materials Project in space group Fddd."]}, "run_times": {"this_property": ["Our DFT code, r²SCAN single point (20 atoms, 24 k-points): 12 s on 4 vCPUs (AMD EPYC).", "Our DFT code, HSE06 single point with band energies (20 atoms, 30 k-points, bands at 5 k-points): 3.9 min on 32 vCPUs (AMD EPYC).", "Our DFT code, r²SCAN single point with band energies (20 atoms, 60 k-points, bands at 4 k-points): 14 s on 16 vCPUs (AMD EPYC).", "Our DFT code, r²SCAN DFPT Γ-point phonons, permittivity and Born charges with their ground state (20 atoms, 40 k-points, further k-points of its own for the field's response): 1.8 min on 16 vCPUs (AMD EPYC).", "pydefect, finite-size charge corrections, 20 runs: 2 to 4 s each on 4 vCPUs (AMD EPYC), summing to 57 s.", "Its runs, timed or not, include those on the perfect crystal, and any on an element, but not those behind its hull of competing phases."]}}